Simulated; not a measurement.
{"formula": "TiNbAu", "space_group": "P2_1/m", "property": "Mössbauer parameters", "of": {"nucleus": "197Au"}, "method": {"name": "r²SCAN", "program": "dft", "known_error": "Those of linear gold(I) were 11 to 38% too small, and those of square-planar gold(III) up to 1.9 mm/s off, most of all where the measured one is near zero. These runs use the DFT code's usual PAW data, as the ground state did."}, "notes": ["The hyperfine field rests on the calculated magnetic order, leaves out its orbital and dipolar parts, which can be as large, and isn't given as a value. It has hardly been tested at this nucleus, and may be several times off.", "Spin–orbit coupling is left out, which can move the gradients at and beside Au. In our tests it moved some heavy elements' by next to nothing, and Bi's in Bi₂Se₃ by over half.", "The gradients are those of the magnetic state, whose order, uneven filling of the orbitals or slight distortion can give a site a gradient or an asymmetry that the structure's symmetry forbids.", "The line was fitted to shifts from −1.47 to +2.45 mm/s, so one outside that range may be further off.", "The remaining notes are on the crystal's structure and ground state.", "r²SCAN can give a metal moments that are too large, or that the real one lacks, and can choose the wrong order."], "caution": "The crystal's structure or ground state is in some doubt; see the notes after the results.", "values": {"sites": {"Au": {"isomer_shift_mm_per_s": null, "quadrupole_splitting_mm_per_s": 1.49, "Vzz_1e21_V_per_m2": 14.0, "asymmetry": 0.04, "Vzz_axis": "along a (towards a neighbouring Au)", "contact_hyperfine_field_T": null}}}, "structure": {"cell": {"a": 2.85, "b": 4.628, "c": 7.898, "beta": 96.22}, "sites": [["Ti", "2e", 0.0137, 0.25, 0.2275], ["Nb", "2e", 0.6732, 0.25, 0.5667], ["Au", "2e", 0.4368, 0.25, 0.8994]], "relaxed_in": "r²SCAN", "starting_structure": "a calculated one from the Alexandria database"}, "ground_state": {"method": "r²SCAN", "program": "dft", "energy_above_hull_meV_per_atom": 73, "magnetic_order": "antiferromagnetic", "kind_of_order_is_decided_in_this_method": false}, "notes_on_the_results": {"notes": ["The parameters are for atoms at rest. Velocities are for the γ ray of 77.3 keV. The splitting has the sign of eQVzz, for the ground level's tabulated quadrupole moment Q of +547 mb (Stone, IAEA, INDC(NDS)-0833, 2021).", "At Au the isomer shift comes out as +4.12 mm/s.", "At Au the calculation gives a contact hyperfine field of size 10.1 T.", "By Löwdin's projections in the DFT code, Au's d orbitals hold 9.57 electrons, and dxy + dx²−y² − (dxz + dyz)/2 − dz² is −0.04, with z along the axis of Vzz. These counts move charge from anions to cations, so they compare only between sites with like neighbours, and to about 0.03 electron. A positive imbalance makes Vzz more positive, but uneven p orbitals, which aren't counted, often outweigh it.", "The isomer shift is against a source in Pt, from the density at the nucleus by a straight line that is fitted to the measured shifts of 12 sites. It misses those by nearly a fifth of their range, so the shift isn't given as a value.", "The remaining notes are on the crystal's structure and ground state.", "Another structure of this formula, one built by analogy with a form of TiNbAg, in space group P4/nmm, lies 65 meV per atom below the crystal.", "The magnetic order is undecided, since the lowest states are too close to rank with confidence."]}, "run_times": {"this_property": ["r²SCAN single point with electric field gradients (12 atoms, 880 k-points, spin-polarised): 2.8 min on 16 vCPUs (Intel Xeon).", "r²SCAN single point with electric field gradients on a coarser k-mesh as a check (12 atoms, 448 k-points, spin-polarised): 62 s on 16 vCPUs (Intel Xeon).", "r²SCAN single point (12 atoms, 448 k-points, spin-polarised): 1.7 min on 16 vCPUs (Intel Xeon).", "Together these used 87 vCPU-minutes."]}}